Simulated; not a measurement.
{"formula": "Sr2CeNpP4", "space_group": "P2/m", "property": "effective masses", "method": {"name": "r²SCAN+rVV10 without spin–orbit coupling or phonons, as the bare bands' conductivity masses, averaged over each edge's carriers at 300 K", "program": "The DFT code and BoltzTraP2 26.3.1", "known_error": "We have no test on magnets or on bands as narrow as its electrons', whose masses depend strongly on the functional, and whose real carriers often hop as small polarons."}, "notes": ["A carrier's mass is the harmonic mean over directions.", "The distance to the next band is the least at one k-point, among the states within 0.1 eV of the edge.", "The moments are held in their order, which a real crystal may have lost at 300 K. Another order, even of nearly the same energy, can halve or double a heavy mass.", "In reality an actinide's 5f bands are much changed by spin–orbit coupling and by correlation, which are left out, so the figures for any edge that is made of them are only a rough guide.", "The remaining notes are on the crystal's structure and ground state.", "r²SCAN leaves the 4f electron of trivalent Ce at the Fermi level, which can make an insulator a metal. A partly filled 4f shell has several states in r²SCAN, and a calculation can end in one that is up to 0.1 eV per atom above the lowest.", "A partly filled 5f shell has several states in r²SCAN, and a calculation can end in one that is up to 0.1 eV per atom above the lowest, with another gap and another ranking of the magnetic orders.", "The ground state's moments on neptunium are the spins alone, without the orbital moments that spin–orbit coupling brings. The real moments on neptunium, and their order, may be quite different, or they may vanish.", "r²SCAN+rVV10 can choose the wrong magnetic order, or give one to a crystal that really has none."], "caution": "Some of these results are doubtful; see the notes after them.", "values": {"electron_mass_mₑ": 22, "electron_masses_by_direction_mₑ": {"at 2° from c": 13, "at 2° from the normal to the bc plane": 27, "along b": 40}, "electron_density_of_states_mass_mₑ": 14, "effective_density_of_conduction_states_at_300_K_per_cm3": 1.3e+21, "distance_to_the_next_conduction_band_of_its_spin_eV": 0.0, "hole_mass_mₑ": 1.1, "hole_masses_by_direction_mₑ": {"along a": 0.55, "along b": 1.9, "normal to the ab plane": 2.0}, "hole_density_of_states_mass_mₑ": 1.2, "effective_density_of_valence_states_at_300_K_per_cm3": 3.2e+19, "distance_to_the_next_valence_band_of_its_spin_eV": 0.01}, "structure": {"cell": {"a": 7.258, "b": 4.181, "c": 7.295, "beta": 109.26}, "sites": [["Sr", "1a", 0, 0, 0], ["Sr", "1e", 0.5, 0.5, 0], ["Ce", "1f", 0, 0.5, 0.5], ["Np", "1g", 0.5, 0, 0.5], ["P", "2m", 0.2422, 0, 0.7169], ["P", "2n", 0.2636, 0.5, 0.2838]], "relaxed_in": "r²SCAN+rVV10", "starting_structure": "a calculated one from the Alexandria database"}, "ground_state": {"method": "r²SCAN+rVV10", "program": "dft", "energy_above_hull_meV_per_atom": 11, "magnetic_order": "antiferromagnetic"}, "notes_on_the_results": {"notes": ["HSE06 puts a band edge in another valley, so the masses may differ from these.", "The conduction band may be cerium's 4f, which r²SCAN misplaces.", "The magnetic cell is twice as large as the crystal's primitive cell. That folds the bands, so the next band can be the same one, brought from another wavevector.", "The remaining notes are on the crystal's structure and ground state.", "At its size, the gap in r²SCAN+rVV10 is typically 20 to 40% too narrow, by our tests, and can be under half the real one.", "Its Ce comes out tetravalent, with no moment, which is doubtful in a compound without N, O, F or Cl: in our tests Ce was trivalent in all 30 such compounds that had a gap and a measured structure, though most of their formulas ask for that. So the real crystal, if it exists, may have moments on Ce, and then a narrower gap or none, whatever the method's usual error."]}, "run_times": {"this_property": ["r²SCAN+rVV10 single point with band energies, 6 runs (16 atoms, 120 k-points, spin-polarised): from 1.8 min (bands at 320 k-points) to 4.1 min (bands at 250 k-points) on 16 vCPUs, summing to 16 min.", "BoltzTraP2, band interpolation and Boltzmann transport (16 atoms, 40 bands, 509 irreducible k-points): 9 s on 4 vCPUs (AMD EPYC).", "Together these used 4.2 vCPU-hours."]}}